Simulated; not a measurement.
{"formula": "Sr3Al2MoO9", "space_group": "P-3m1", "property": "electric field gradients and quadrupole couplings", "method": {"name": "r²SCAN", "program": "dft", "known_error": "In our tests on 74 crystals, 83 quadrupole couplings of various elements lay typically 10% from the measured ones, and within 25% four times in five, though small ones can be far off."}, "notes": ["The gradients are for atoms at rest. Vzz is the tensor's principal value of largest size. A coupling is the size of eQVzz/h, for the isotope's tabulated quadrupole moment Q (Stone, IAEA, INDC(NDS)-0833, 2021). A site's number counts its element's sites in the structure's order.", "The remaining notes are on the crystal's structure and ground state.", "The gap in r²SCAN is typically 20 to 30% too narrow, by our tests."], "structure": {"cell": {"a": 5.422, "c": 6.67}, "sites": [["Sr", "1a", 0, 0, 0], ["Sr", "2d", "1/3", "2/3", 0.3167], ["Al", "2d", "1/3", "2/3", 0.8526], ["Mo", "1b", 0, 0, 0.5], ["O", "3e", 0.5, 0, 0], ["O", "6i", 0.167, 0.833, 0.6651]], "relaxed_in": "r²SCAN", "starting_structure": "a calculated one from the Alexandria database"}, "values": {"sites": {"Sr1": {"Vzz_1e21_V_per_m2": 4.69, "asymmetry": 0.0, "isotope": "87Sr", "quadrupole_coupling_size_MHz": 34.6, "highest_NQR_line_MHz": 5.77}, "Sr2": {"Vzz_1e21_V_per_m2": -1.81, "asymmetry": 0.0, "isotope": "87Sr", "quadrupole_coupling_size_MHz": 13.4, "highest_NQR_line_MHz": 2.23}, "Al": {"Vzz_1e21_V_per_m2": 0.63, "asymmetry": 0.0, "Vzz_axis": "along c", "isotope": "27Al", "quadrupole_coupling_size_MHz": 2.23, "highest_NQR_line_MHz": 0.668}, "Mo": {"Vzz_1e21_V_per_m2": 0.38, "asymmetry": 0.0, "isotope": "95Mo", "quadrupole_coupling_size_MHz": 0.203, "highest_NQR_line_MHz": 0.061}, "O1": {"Vzz_1e21_V_per_m2": 4.26, "asymmetry": 0.04, "isotope": "17O", "quadrupole_coupling_size_MHz": 2.64, "highest_NQR_line_MHz": 0.791}, "O2": {"Vzz_1e21_V_per_m2": 2.55, "asymmetry": 0.03, "isotope": "17O", "quadrupole_coupling_size_MHz": 1.58, "highest_NQR_line_MHz": 0.473}}}, "ground_state": {"method": "r²SCAN", "program": "dft", "energy_above_hull_meV_per_atom": 2, "magnetic_order": "none"}, "notes_on_the_results": {"notes": ["By Löwdin's projections, Al's p orbital along the axis of Vzz holds 0.44 electrons, and the two across it 0.44 each on average. These counts move charge from anions to cations, so they compare only between sites with like neighbours, and to about 0.03 electron. In our tests an imbalance of under 0.2 electron followed the gradient poorly."]}, "run_times": {"this_property": ["r²SCAN single point with electric field gradients (15 atoms, 288 k-points): 9 s on 4 vCPUs (AMD EPYC).", "r²SCAN single point (15 atoms, 288 k-points): 12 s on 4 vCPUs (AMD EPYC).", "Together these used 84 vCPU-seconds."]}}